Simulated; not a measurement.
{"formula": "MgIn4SnSe8", "space_group": "R3m", "property": "lattice thermal conductivity", "of": {"temperature_K": 300}, "method": {"name": "the phonons' Boltzmann equation with three-phonon, four-phonon and isotope scattering but none by electrons, and wave-like tunnelling between branches, on forces from r²SCAN+rVV10", "program": "The DFT code, phono3py 4.13 and FourPhonon 1.3, with our own scripts for the force constants", "known_error": "In our test on six metals, against the lattice's part in published calculations that have the electrons' scattering, three came within 15% and three were about 2 to 4 times too high, and four carbides and nitrides that we checked for their high values were 4 to 9 times too high."}, "notes": ["The crystal is taken as perfectly ordered, and any mixing of its elements on one kind of site, as in a solid solution, would usually lower the conductivity, and greatly if their masses differ widely.", "The conductivity is a mean over directions, for the perfect lattice as it is at 0 K, whether or not that survives to this temperature.", "The force constants were fitted to the forces in 100 randomly displaced supercells, without the long-range forces of Born charges, which need a gap.", "The strongest bonds set the cubic forces' share, which says little of a loosely held atom.", "The carriers' medians are weighted by the heat that each mode carries, and that of the free path needn't be the product of the other two. These medians follow whichever modes still carry the heat, so more scattering can raise them.", "Branches are counted from the lowest at each wavevector.", "The phonons' mesh has 729 wavevectors, and a listed mode's share of the heat is that of all its equivalent wavevectors together. The modes nearest Γ also stand for the longer waves that the mesh misses, so their shares, and those of the lowest frequencies, depend on the mesh.", "Tunnelling between branches is in the conductivity, and is left out of the shares of the heat and of the medians.", "An element's sites are numbered in the order in which the structure lists them.", "The heat capacity and the diffusivity too are the vibrations' alone.", "The supercells' electrons are smeared by 0.2 eV, which weakens any anomaly that comes from the Fermi surface.", "Wavevectors q are in the reciprocal axes of the conventional cell.", "The values leave out spin–orbit coupling."], "caution": "Some of these results are doubtful; see the notes after them.", "structure": {"cell": {"a": 8.138, "c": 19.693}, "sites": [["Mg", "3a", 0, 0, 0], ["In", "3a", 0, 0, 0.2416], ["In", "9b", 0.17, 0.83, 0.4549], ["Sn", "3a", 0, 0, 0.6271], ["Se", "3a", 0, 0, 0.3793], ["Se", "3a", 0, 0, 0.8666], ["Se", "9b", 0.1627, 0.8373, 0.7134], ["Se", "9b", 0.1756, 0.8244, 0.2001]], "relaxed_in": "r²SCAN+rVV10", "starting_structure": "a calculated one from the Alexandria database"}, "values": {"conductivity_W_per_m_K": 1.3, "conductivity_by_axis_W_per_m_K": {"a": 1.3, "b": 1.3, "c": 1.3}, "isotopically_pure_conductivity_W_per_m_K": 1.3, "conductivity_in_100_nm_grains_W_per_m_K": 0.9, "conductivity_by_axis_within_one_100_nm_grain_W_per_m_K": {"a": 0.91, "b": 0.91, "c": 0.89}, "frequency_below_which_heat_is_carried_in_100_nm_grains_cm-1": {"50%": 29, "90%": 79}, "percent_of_heat_by_the_lowest_three_branches_in_100_nm_grains": 62, "lattice_thermal_diffusivity_mm2_per_s": 0.9, "isochoric_heat_capacity_MJ_per_m3_K": 1.48, "heat_carriers": {"median_free_path_nm": 47, "median_speed_km_per_s": 1.9, "median_lifetime_ps": 26, "percent_of_heat_capacity_that_carries_half_the_heat": 0.35}, "frequency_below_which_heat_is_carried_cm-1": {"50%": 23, "90%": 68}, "percent_of_heat_by_frequency_cm-1": {"0 to 10": 11, "10 to 20": 19, "20 to 30": 38, "30 to 40": 9, "40 to 50": 7, "50 to 60": 3, "60 to 70": 3, "70 to 80": 3, "80 to 90": 1, "90 to 100": 1, "over 100": 4}, "percent_of_heat_by_branch": {"1": 18, "2": 31, "3": 25, "4": 3, "5": 3, "6": 5, "7 to 42": 16}, "modes_that_carry_the_most_heat": [{"branch": 3, "at": "q = (1/9, 0, 0)", "equivalent_wavevectors": 6, "frequency_cm-1": 20, "speed_km_per_s": 3.9, "lifetime_ps": 56, "percent_of_heat": 11.2}, {"branch": 3, "at": "q = (1/9, 0, 1/3)", "equivalent_wavevectors": 6, "frequency_cm-1": 29, "speed_km_per_s": 3.6, "lifetime_ps": 32, "percent_of_heat": 5.2}, {"branch": 2, "at": "q = (1/9, 0, 0)", "equivalent_wavevectors": 6, "frequency_cm-1": 10, "speed_km_per_s": 1.9, "lifetime_ps": 100, "percent_of_heat": 5.1}, {"branch": 2, "at": "q = (0, 1/9, 1/3)", "equivalent_wavevectors": 6, "frequency_cm-1": 15, "speed_km_per_s": 1.9, "lifetime_ps": 81, "percent_of_heat": 3.8}, {"branch": 3, "at": "q = (0, 1/9, 1/3)", "equivalent_wavevectors": 6, "frequency_cm-1": 26, "speed_km_per_s": 3.2, "lifetime_ps": 26, "percent_of_heat": 3.5}, {"branch": 3, "at": "q = (0, 0, 1/3)", "equivalent_wavevectors": 2, "frequency_cm-1": 21, "speed_km_per_s": 3.6, "lifetime_ps": 46, "percent_of_heat": 3.2}, {"branch": 1, "at": "q = (1/9, 0, 0)", "equivalent_wavevectors": 6, "frequency_cm-1": 7, "speed_km_per_s": 1.6, "lifetime_ps": 86, "percent_of_heat": 2.8}, {"branch": 2, "at": "q = (1/9, 0, 1/3)", "equivalent_wavevectors": 6, "frequency_cm-1": 15, "speed_km_per_s": 1.9, "lifetime_ps": 54, "percent_of_heat": 2.6}], "heat_capacity_weighted_anharmonic_linewidth_percent_of_frequency": 4.4, "cubic_forces_at_classical_thermal_displacements_percent_of_harmonic": 23, "four_phonon_percent_of_heat_carrying_phonons_scattering": 11, "tunnelling_percent_of_conductivity": 15}, "ground_state": {"method": "r²SCAN+rVV10", "program": "dft", "energy_above_hull_meV_per_atom": 66, "magnetic_order": "none"}, "notes_on_the_results": {"notes": ["Its phonons live so long that scattering by electrons, which is left out, may well dominate. So the conductivity may be several times too high, and fall too fast with temperature.", "In r²SCAN+rVV10 the crystal has no gap, or one of under 0.1 eV. Heat that electrons carry, which is most of a good metal's, is left out, and so is their scattering of phonons. In our test, InAs, InSb and black phosphorus, whose calculated gaps are under 0.1 eV, came within 13% of their measured conductivities. Cu, TiC and θ-TaN came within 15% of the lattice's part in published calculations that have that scattering, but W was 4 times as high. Al was about 2 to 3.5 times as high as published even without it. TiN, HfN, TaC and NbC, which were checked for their high values, were 4 to 9 times as high as published lattice parts.", "The conductivity would be 11% higher without four-phonon scattering, and unchanged in the relaxation-time approximation.", "Our own correction for the longest sound waves, which phono3py's mesh samples poorly, gives 14% of the conductivity.", "The grains' walls are taken to scatter every phonon. The conductivity in grains includes 0.20 W/(m K) of tunnelling, which was calculated again with the walls' scattering added to the modes' widths. The values by axis within one grain include tunnelling.", "Tunnelling isn't calculated again for the mean values without four-phonon scattering and with one isotope of each element, but is held at 0.20 W/(m K).", "By the fitted force constants, the lowest optical mode at Γ is 34 cm⁻¹, with 44% of its kinetic energy on In (43% on In2), 31% on Se (12% on Se3 and 10% on Se4) and 26% on Sn; and the lowest mode of the waves that double the cell, at q = (1/2, 0, 1/2), is 25 cm⁻¹, moving the atoms mostly along c, with 46% of its kinetic energy on Se (20% on Se3 and 20% on Se4), 33% on In (28% on In2) and 20% on Sn. Under 40 cm⁻¹ the fit can be off by tens of cm⁻¹, and can hide a weak instability. A mode can be low because its atoms are heavy, so these shares needn't show which atom is held most loosely.", "At 300 K its phonons are strongly damped. Heat then also shifts their frequencies, which is left out, and can change the value by a third or more.", "A separate calculation of its harmonic spectrum, by frozen waves, found no imaginary mode at its own wavevectors."]}, "run_times": {"this_property": ["Drawing of randomly displaced supercells: 1 s on 4 vCPUs (AMD EPYC).", "r²SCAN+rVV10 single point, 104 runs: from 25 s (56 atoms, 9 k-points) to 3.3 min (70 atoms, 30 k-points) on 16 vCPUs, summing to 2.1 h.", "phono3py and FourPhonon, phonon Boltzmann transport with three-phonon scattering and randomly sampled four-phonon processes, after a fit of force constants to given forces (14 atoms, 729 three-phonon q-points): 7.3 min on 16 vCPUs (AMD EPYC).", "Together these used 36 vCPU-hours."]}}